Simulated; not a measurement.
{"formula": "MgCr2O4", "space_group": "Cmcm", "property": "relaxed structure and ground state", "method": {"name": "PBE+D3", "program": "dft", "in_general": "The crystal is relaxed with density functional theory in a plane-wave PAW code, using PBE+D3, with spin. That is PBE, a GGA functional, with the D3(BJ) correction for dispersion forces. DFT starts from a learned potential's guess (PET-MAD or PET-OMat) where that lies near the starting structure, and from the starting structure too where the guess goes far. A few collinear magnetic orders are tried wherever a moment survives, and the relaxation keeps the starting symmetry unless such an order lowers it. All this is at 0 K, for perfectly ordered crystals, without zero-point energy, spin–orbit coupling or a Hubbard U."}, "structure": {"cell": {"a": 2.807, "b": 9.546, "c": 9.701}, "sites": [["Mg", "4c", 0, 0.1128, 0.25], ["Cr", "8f", 0, 0.3666, 0.0723], ["O", "4a", 0, 0, 0], ["O", "4c", 0, 0.4604, 0.25], ["O", "8f", 0, 0.2731, 0.615]], "relaxed_in": "PBE+D3", "starting_structure": "a calculated one from the Materials Project", "before_relaxation": {"space_group": "Cmcm", "cell": {"a": 2.926, "b": 9.672, "c": 9.829}, "sites": [["Mg", "4c", 0, 0.1092, 0.25], ["Cr", "8f", 0, 0.3668, 0.0717], ["O", "4a", 0, 0, 0], ["O", "4c", 0, 0.4633, 0.25], ["O", "8f", 0, 0.2703, 0.6136]]}}, "values": {"volume_Å3_per_atom": 9.28, "density_g_per_cm3": 4.91, "formation_energy_eV_per_atom": -2.174, "band_gap_eV": 1.51, "least_direct_gap_eV": 1.56, "magnetic_order": "antiferromagnetic", "net_spin_moment_μB_per_formula_unit": 0.0, "largest_atomic_spin_moment_μB": 2.24}, "notes_on_the_results": {"notes": ["Relaxed MgCr₂O₄: space group Cmcm, 14 atoms in the primitive cell, 9.28 Å³ per atom, 4.91 g/cm³", "Neighbours: Mg has 8 O (2 at 2.02, 4 at 2.21 and 2 at 2.65 Å). Cr has 6 O (1 at 1.94, 2 at 1.98 and 3 at 2.02 Å) [CrO₆ octahedron, angles 84 to 97°]. O1 has 4 Cr at 2.02 Å and 2 Mg at 2.65 Å. O2 has 2 Cr at 1.94 Å and 2 Mg at 2.02 Å. O3 has 3 Cr (2 at 1.98 and 1 at 2.02 Å) and 2 Mg at 2.21 Å. The shortest Mg–Mg distance is 2.81 Å, Cr–Cr 2.81 Å and Mg–Cr 2.97 Å.", "Formation energy: −2.174 eV per atom, from hcp Mg (space group P6_3/mmc), antiferromagnetic bcc Cr (space group Im-3m) and O₂ molecules.", "Magnetism: antiferromagnetic, with no net moment. Spins are opposed in all of the Cr–Cr pairs at 2.81 Å and in none at 2.91 Å. The pairs that O bridges at over 140° are Cr–O–Cr at 4.04 Å (180°), all opposed. The moments within atomic spheres, whose radii are about 0.4 of each atom's shortest bond and so grow with it, are Cr ±2.24, O2 ±0.04 μB.", "This is the lowest state found from 14 collinear starts. On the structure relaxed from parallel spins, rougher runs with fewer k-points give the states these energies in meV per Cr, by the share of Cr–Cr pairs that are opposed: all at 2.88 Å, all at 2.90 Å, none at 3.43 Å and none at 4.09 Å, −108; all at 2.88 Å, all at 2.90 Å, all at 3.43 Å and none at 4.09 Å, −105; this order (all at 2.88 Å, none at 2.90 Å, none at 3.43 Å and all at 4.09 Å), −103; all at 2.88 Å, none at 2.90 Å, all at 3.43 Å and all at 4.09 Å, −101; parallel, 0. With each relaxed and with the full k-points, this state lies 131 meV per Cr below parallel spins. The order that is lowest in the list ends 0.6 meV per Cr above this one. The list leaves out further states, from −68 up.", "This order strains the crystal by up to 0.3% and shifts atoms by up to 0.02 Å, which is averaged out in the structure above.", "Band gap (PBE+D3): 1.51 eV, indirect. The least direct gap is 1.56 eV. That is in the zone of the magnetic cell, which is twice as large as the crystal's primitive cell and folds its bands."]}, "run_times": {"this_calculation": ["PBE+D3 single point, 18 runs: from 4 s (14 atoms, 96 k-points, light settings) to 29 s (14 atoms, 320 k-points, spin-polarised) on 4 vCPUs, summing to 2.8 min.", "PBE+D3 single point, 2 runs (28 atoms, 160 k-points, spin-polarised): 9 to 10 s each on 16 vCPUs (AMD EPYC).", "PBE+D3 relaxation, 3 runs (spin-polarised, 6 steps): from 8 s (14 atoms, 180 k-points) to 14 s (28 atoms, 40 k-points) on 16 vCPUs, summing to 32 s.", "PBE+D3 single point with band energies, 3 runs (28 atoms, 160 k-points, spin-polarised): from 13 s (bands at 60 k-points) to 30 s (bands at 20 k-points) on 16 vCPUs, summing to 72 s.", "s-dftd3, D3 dispersion energies at several volumes (14 atoms): 2 s on 4 vCPUs (AMD EPYC).", "Together these used 44 vCPU-minutes."]}}